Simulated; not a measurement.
{"formula": "HfTa4Ru5", "space_group": "P4/mmm", "property": "Mössbauer parameters", "of": {"nucleus": "99Ru"}, "method": {"name": "r²SCAN", "program": "dft", "known_error": "In our tests its isomer shifts missed 11 measured ones by 0.06 mm/s on average, of a range of 1.9."}, "notes": ["The parameters are for atoms at rest. Velocities are for the γ ray of 89.4 keV. The coupling is eQVzz, for the excited level's tabulated quadrupole moment Q of +231 mb (Stone, IAEA, INDC(NDS)-0833, 2021). A site's number counts its element's sites in the structure's order.", "The hyperfine field rests on the calculated magnetic order, leaves out its orbital and dipolar parts, which can be as large, and isn't given as a value. In our tests on two oxides, with parallel spins, it was 0.9 and 2.9 times the measured one.", "The isomer shift is against Ru metal, from the density at the nucleus by a straight line that is fitted to the measured shifts of 11 sites. Four of those are complex ions, which we calculated in salts of our own choice. We haven't compared this nucleus's calculated couplings with measured ones.", "Spin–orbit coupling is left out, which can move the gradients at and beside Hf and Ta. In our tests it moved some heavy elements' by next to nothing, and Bi's in Bi₂Se₃ by over half.", "The gradients are those of the magnetic state, whose order, uneven filling of the orbitals or slight distortion can give a site a gradient or an asymmetry that the structure's symmetry forbids."], "caution": "The crystal's structure or ground state is in some doubt; see the notes after the results.", "structure": {"cell": {"a": 3.086, "c": 16.758}, "sites": [["Hf", "1a", 0, 0, 0], ["Ta", "2g", 0, 0, 0.2005], ["Ta", "2g", 0, 0, 0.4002], ["Ru", "1d", 0.5, 0.5, 0.5], ["Ru", "2h", 0.5, 0.5, 0.106], ["Ru", "2h", 0.5, 0.5, 0.3003]], "relaxed_in": "r²SCAN", "starting_structure": "a calculated one from the Alexandria database"}, "values": {"sites": {"Ru1": {"isomer_shift_mm_per_s": 0.0, "quadrupole_coupling_mm_per_s": 0.05, "Vzz_1e21_V_per_m2": 0.63, "asymmetry": 0, "Vzz_axis": "along c", "contact_hyperfine_field_T": null}, "Ru2": {"isomer_shift_mm_per_s": 0.01, "quadrupole_coupling_mm_per_s": 0.34, "Vzz_1e21_V_per_m2": 4.36, "asymmetry": 0, "Vzz_axis": "along c", "contact_hyperfine_field_T": null}, "Ru3": {"isomer_shift_mm_per_s": -0.01, "quadrupole_coupling_mm_per_s": -0.01, "Vzz_1e21_V_per_m2": -0.182, "asymmetry": 0, "Vzz_axis": "along c", "contact_hyperfine_field_T": null}}, "mean_isomer_shift_mm_per_s": 0.0}, "ground_state": {"method": "r²SCAN", "program": "dft", "energy_above_hull_meV_per_atom": 75, "magnetic_order": "ferrimagnetic"}, "notes_on_the_results": {"notes": ["At Ru1, a coarser mesh of k-points changes the quadrupole coupling by 0.01 mm/s.", "At Ru1 the calculation gives a contact hyperfine field of size 0.4 T.", "At Ru2 the calculation gives a contact hyperfine field of size 1.5 T.", "At Ru3 the calculation gives a contact hyperfine field of size 0.4 T.", "By Löwdin's projections, Ru1's d orbitals hold 7.34 electrons, and dxy + dx²−y² − (dxz + dyz)/2 − dz² is −0.08, with z along the axis of Vzz; Ru2's d orbitals hold 7.37 electrons, and dxy + dx²−y² − (dxz + dyz)/2 − dz² is −0.09, with z along the axis of Vzz; Ru3's d orbitals hold 7.34 electrons, and dxy + dx²−y² − (dxz + dyz)/2 − dz² is −0.07, with z along the axis of Vzz. These counts move charge from anions to cations, so they compare only between sites with like neighbours, and to about 0.03 electron. A positive imbalance makes Vzz more positive, but uneven p orbitals, which aren't counted, often outweigh it.", "The remaining notes are on the crystal's structure and ground state.", "DFT often gives a metal weak moments that the real one lacks, so this one's may not be real."]}, "run_times": {"this_property": ["r²SCAN single point with electric field gradients, 2 runs (20 atoms, spin-polarised): 61 s (256 k-points) and 2.1 min (578 k-points) on 16 vCPUs (AMD EPYC).", "r²SCAN single point (20 atoms, 288 k-points, spin-polarised): 91 s on 16 vCPUs (AMD EPYC).", "Together these used 75 vCPU-minutes."]}}